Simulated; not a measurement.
{"series": "Core levels of the products of the adsorption of AcOH on metals with adsorbed O", "what_changes": "the metal, with its usual cover of O", "about": "These values are gathered from the members' own records, and the series may have further members that aren't given here. A pair of members is compared in the methods that have both. The methods disagree on it if two put it in opposite orders, each by more than any stated margin, and it's otherwise too close to tell if one is within that margin. Signs are counted likewise. A percentage is null where the mean size is within the margin. Agreement between methods doesn't show that they're right.", "quantities": [{"quantity": "O 1s binding energy from the Fermi level, in eV", "methods_and_checks": ["Plane-wave PAW DFT in VASP 6.6.1, as the difference of total energies with and without a core hole, corrected on a surface for the hole's periodic images. Each functional takes the same structure, which r²SCAN+rVV10 in our DFT code relaxed, mostly from a learned potential's proposal. Each element's binding energies are tied to one measured line, so the functionals' agreement on their size shows little, and it's their changes between members that test them. The runs have a frozen core, and on our test molecules r²SCAN's 2p shifts of Al, Si, P and S were on average 6 to 7% larger than all-electron PySCF's, by up to 0.6 eV, and some metals' were off by as large a share or more. A small shift whose initial- and final-state parts nearly cancel can be off by a larger one. A member with unlike atoms of an element gives the sort that its note names. Unless the quantity names an element, that atom can be of another element from one member to the next, as the one that binds comes first. Outside metals each face has its own zero, its vacuum level, so a change of binding energy between faces includes that of their potentials, and spectra wouldn't show it as it stands. Members can differ in their site and coverage, and their own records have the known errors."], "members": [{"member": "Ir(111), with a quarter layer of O in fcc hollows (2×2)", "note": "1s of O in OH, bonded to H, and to Ir of the surface", "r²SCAN": 529.54, "RPBE": 529.64, "PBEsol": 529.73}, {"member": "Pt(111), with a quarter layer of O in fcc hollows (2×2)", "note": "1s of O in C2H3O, bonded to C, and to Pt of the surface", "r²SCAN": 530.83, "RPBE": 530.86, "PBEsol": 530.97}]}, {"quantity": "shift from free AcOH's O bonded to H and C, in eV", "methods_and_checks": ["Plane-wave PAW DFT in VASP 6.6.1, as the difference of total energies with and without a core hole, corrected on a surface for the hole's periodic images. Each functional takes the same structure, which r²SCAN+rVV10 in our DFT code relaxed, mostly from a learned potential's proposal. Each element's binding energies are tied to one measured line, so the functionals' agreement on their size shows little, and it's their changes between members that test them. The runs have a frozen core, and on our test molecules r²SCAN's 2p shifts of Al, Si, P and S were on average 6 to 7% larger than all-electron PySCF's, by up to 0.6 eV, and some metals' were off by as large a share or more. A small shift whose initial- and final-state parts nearly cancel can be off by a larger one. A member with unlike atoms of an element gives the sort that its note names. Unless the quantity names an element, that atom can be of another element from one member to the next, as the one that binds comes first. Outside metals each face has its own zero, its vacuum level, so a change of binding energy between faces includes that of their potentials, and spectra wouldn't show it as it stands. Members can differ in their site and coverage, and their own records have the known errors."], "members": [{"member": "Ir(111), with a quarter layer of O in fcc hollows (2×2)", "note": "1s of O in OH, bonded to H, and to Ir of the surface; counted from free AcOH's O bonded to H and C", "r²SCAN": -4.89, "RPBE": -4.91, "PBEsol": -4.67}, {"member": "Pt(111), with a quarter layer of O in fcc hollows (2×2)", "note": "1s of O in OH, bonded to H, and to Pt of the surface; counted from free AcOH's O bonded to H and C", "r²SCAN": -4.92, "RPBE": -5.03, "PBEsol": -4.79}], "agreement": {"margin": 0.1, "all methods": {"on_each_member's_sign": {"agree": 2, "disagree": 0}, "on_each_pair's_order": {"agree": 0, "disagree": 0, "too_close_to_tell": 1}}, "RPBE against r²SCAN": {"on_each_member's_sign": {"agree": 2, "disagree": 0}, "on_each_pair's_order": {"agree": 0, "disagree": 0, "too_close_to_tell": 1}, "mean_difference": -0.065, "mean_absolute_difference_as_percent_of_the_mean_size": 1.3, "mean_absolute_difference_in_changes_between_members_as_percent_of_their_mean_size": null}, "PBEsol against r²SCAN": {"on_each_member's_sign": {"agree": 2, "disagree": 0}, "on_each_pair's_order": {"agree": 0, "disagree": 0, "too_close_to_tell": 1}, "mean_difference": 0.175, "mean_absolute_difference_as_percent_of_the_mean_size": 3.6, "mean_absolute_difference_in_changes_between_members_as_percent_of_their_mean_size": null}}}, {"quantity": "C 1s binding energy from the Fermi level, in eV", "methods_and_checks": ["Plane-wave PAW DFT in VASP 6.6.1, as the difference of total energies with and without a core hole, corrected on a surface for the hole's periodic images. Each functional takes the same structure, which r²SCAN+rVV10 in our DFT code relaxed, mostly from a learned potential's proposal. Each element's binding energies are tied to one measured line, so the functionals' agreement on their size shows little, and it's their changes between members that test them. The runs have a frozen core, and on our test molecules r²SCAN's 2p shifts of Al, Si, P and S were on average 6 to 7% larger than all-electron PySCF's, by up to 0.6 eV, and some metals' were off by as large a share or more. A small shift whose initial- and final-state parts nearly cancel can be off by a larger one. A member with unlike atoms of an element gives the sort that its note names. Unless the quantity names an element, that atom can be of another element from one member to the next, as the one that binds comes first. Outside metals each face has its own zero, its vacuum level, so a change of binding energy between faces includes that of their potentials, and spectra wouldn't show it as it stands. Members can differ in their site and coverage, and their own records have the known errors."], "members": [{"member": "Ir(111), with a quarter layer of O in fcc hollows (2×2)", "note": "1s of C in C2H3O, bonded to O and C, and to O of the surface", "r²SCAN": 287.06, "RPBE": 286.88, "PBEsol": 287.0}, {"member": "Pt(111), with a quarter layer of O in fcc hollows (2×2)", "note": "1s of C in C2H3O, bonded to O and C, and to O of the surface", "r²SCAN": 287.0, "RPBE": 286.82, "PBEsol": 286.92}], "agreement": {"margin": 0.1, "all methods": {"on_each_member's_sign": {"agree": 2, "disagree": 0}, "on_each_pair's_order": {"agree": 0, "disagree": 0, "too_close_to_tell": 1}}, "RPBE against r²SCAN": {"on_each_member's_sign": {"agree": 2, "disagree": 0}, "on_each_pair's_order": {"agree": 0, "disagree": 0, "too_close_to_tell": 1}, "mean_difference": -0.18, "mean_absolute_difference_as_percent_of_the_mean_size": 0.1, "mean_absolute_difference_in_changes_between_members_as_percent_of_their_mean_size": null}, "PBEsol against r²SCAN": {"on_each_member's_sign": {"agree": 2, "disagree": 0}, "on_each_pair's_order": {"agree": 0, "disagree": 0, "too_close_to_tell": 1}, "mean_difference": -0.07, "mean_absolute_difference_as_percent_of_the_mean_size": 0.0, "mean_absolute_difference_in_changes_between_members_as_percent_of_their_mean_size": null}}}, {"quantity": "shift from free AcOH's C bonded to 2 O and C, in eV", "methods_and_checks": ["Plane-wave PAW DFT in VASP 6.6.1, as the difference of total energies with and without a core hole, corrected on a surface for the hole's periodic images. Each functional takes the same structure, which r²SCAN+rVV10 in our DFT code relaxed, mostly from a learned potential's proposal. Each element's binding energies are tied to one measured line, so the functionals' agreement on their size shows little, and it's their changes between members that test them. The runs have a frozen core, and on our test molecules r²SCAN's 2p shifts of Al, Si, P and S were on average 6 to 7% larger than all-electron PySCF's, by up to 0.6 eV, and some metals' were off by as large a share or more. A small shift whose initial- and final-state parts nearly cancel can be off by a larger one. A member with unlike atoms of an element gives the sort that its note names. Unless the quantity names an element, that atom can be of another element from one member to the next, as the one that binds comes first. Outside metals each face has its own zero, its vacuum level, so a change of binding energy between faces includes that of their potentials, and spectra wouldn't show it as it stands. Members can differ in their site and coverage, and their own records have the known errors."], "members": [{"member": "Ir(111), with a quarter layer of O in fcc hollows (2×2)", "note": "1s of C in C2H3O, bonded to O and C, and to O of the surface; counted from free AcOH's C bonded to 2 O and C", "r²SCAN": -2.49, "RPBE": -2.61, "PBEsol": -2.43}, {"member": "Pt(111), with a quarter layer of O in fcc hollows (2×2)", "note": "1s of C in C2H3O, bonded to O and C, and to O of the surface; counted from free AcOH's C bonded to 2 O and C", "r²SCAN": -2.39, "RPBE": -2.58, "PBEsol": -2.4}], "agreement": {"margin": 0.1, "all methods": {"on_each_member's_sign": {"agree": 2, "disagree": 0}, "on_each_pair's_order": {"agree": 0, "disagree": 0, "too_close_to_tell": 1}}, "RPBE against r²SCAN": {"on_each_member's_sign": {"agree": 2, "disagree": 0}, "on_each_pair's_order": {"agree": 0, "disagree": 0, "too_close_to_tell": 1}, "mean_difference": -0.155, "mean_absolute_difference_as_percent_of_the_mean_size": 6.4, "mean_absolute_difference_in_changes_between_members_as_percent_of_their_mean_size": 70.0}, "PBEsol against r²SCAN": {"on_each_member's_sign": {"agree": 2, "disagree": 0}, "on_each_pair's_order": {"agree": 0, "disagree": 0, "too_close_to_tell": 1}, "mean_difference": 0.025, "mean_absolute_difference_as_percent_of_the_mean_size": 1.4, "mean_absolute_difference_in_changes_between_members_as_percent_of_their_mean_size": 70.0}}}, {"quantity": "shift from free AcOH's O bonded to C, in eV", "methods_and_checks": ["Plane-wave PAW DFT in VASP 6.6.1, as the difference of total energies with and without a core hole, corrected on a surface for the hole's periodic images. Each functional takes the same structure, which r²SCAN+rVV10 in our DFT code relaxed, mostly from a learned potential's proposal. Each element's binding energies are tied to one measured line, so the functionals' agreement on their size shows little, and it's their changes between members that test them. The runs have a frozen core, and on our test molecules r²SCAN's 2p shifts of Al, Si, P and S were on average 6 to 7% larger than all-electron PySCF's, by up to 0.6 eV, and some metals' were off by as large a share or more. A small shift whose initial- and final-state parts nearly cancel can be off by a larger one. A member with unlike atoms of an element gives the sort that its note names. Unless the quantity names an element, that atom can be of another element from one member to the next, as the one that binds comes first. Outside metals each face has its own zero, its vacuum level, so a change of binding energy between faces includes that of their potentials, and spectra wouldn't show it as it stands. Members can differ in their site and coverage, and their own records have the known errors."], "members": [{"member": "Ir(111), with a quarter layer of O in fcc hollows (2×2)", "note": "1s of O in C2H3O, bonded to C, and to Ir of the surface; counted from free AcOH's O bonded to C", "r²SCAN": -1.3, "RPBE": -1.4, "PBEsol": -1.18}, {"member": "Pt(111), with a quarter layer of O in fcc hollows (2×2)", "note": "1s of O in C2H3O, bonded to C, and to Pt of the surface; counted from free AcOH's O bonded to C", "r²SCAN": -1.49, "RPBE": -1.67, "PBEsol": -1.44}], "agreement": {"margin": 0.1, "all methods": {"on_each_member's_sign": {"agree": 2, "disagree": 0}, "on_each_pair's_order": {"agree": 1, "disagree": 0}}, "RPBE against r²SCAN": {"on_each_member's_sign": {"agree": 2, "disagree": 0}, "on_each_pair's_order": {"agree": 1, "disagree": 0}, "mean_difference": -0.14, "mean_absolute_difference_as_percent_of_the_mean_size": 10.0, "mean_absolute_difference_in_changes_between_members_as_percent_of_their_mean_size": 42.1}, "PBEsol against r²SCAN": {"on_each_member's_sign": {"agree": 2, "disagree": 0}, "on_each_pair's_order": {"agree": 1, "disagree": 0}, "mean_difference": 0.085, "mean_absolute_difference_as_percent_of_the_mean_size": 6.1, "mean_absolute_difference_in_changes_between_members_as_percent_of_their_mean_size": 36.8}}}, {"quantity": "shift from free AcOH's C bonded to 3 H and C, in eV", "methods_and_checks": ["Plane-wave PAW DFT in VASP 6.6.1, as the difference of total energies with and without a core hole, corrected on a surface for the hole's periodic images. Each functional takes the same structure, which r²SCAN+rVV10 in our DFT code relaxed, mostly from a learned potential's proposal. Each element's binding energies are tied to one measured line, so the functionals' agreement on their size shows little, and it's their changes between members that test them. The runs have a frozen core, and on our test molecules r²SCAN's 2p shifts of Al, Si, P and S were on average 6 to 7% larger than all-electron PySCF's, by up to 0.6 eV, and some metals' were off by as large a share or more. A small shift whose initial- and final-state parts nearly cancel can be off by a larger one. A member with unlike atoms of an element gives the sort that its note names. Unless the quantity names an element, that atom can be of another element from one member to the next, as the one that binds comes first. Outside metals each face has its own zero, its vacuum level, so a change of binding energy between faces includes that of their potentials, and spectra wouldn't show it as it stands. Members can differ in their site and coverage, and their own records have the known errors."], "members": [{"member": "Ir(111), with a quarter layer of O in fcc hollows (2×2)", "note": "1s of C in C2H3O, bonded to 3 H and C; counted from free AcOH's C bonded to 3 H and C", "r²SCAN": -1.26, "RPBE": -1.29, "PBEsol": -1.2}, {"member": "Pt(111), with a quarter layer of O in fcc hollows (2×2)", "note": "1s of C in C2H3O, bonded to 3 H and C; counted from free AcOH's C bonded to 3 H and C", "r²SCAN": -1.36, "RPBE": -1.47, "PBEsol": -1.34}], "agreement": {"margin": 0.1, "all methods": {"on_each_member's_sign": {"agree": 2, "disagree": 0}, "on_each_pair's_order": {"agree": 0, "disagree": 0, "too_close_to_tell": 1}}, "RPBE against r²SCAN": {"on_each_member's_sign": {"agree": 2, "disagree": 0}, "on_each_pair's_order": {"agree": 0, "disagree": 0, "too_close_to_tell": 1}, "mean_difference": -0.07, "mean_absolute_difference_as_percent_of_the_mean_size": 5.3, "mean_absolute_difference_in_changes_between_members_as_percent_of_their_mean_size": 80.0}, "PBEsol against r²SCAN": {"on_each_member's_sign": {"agree": 2, "disagree": 0}, "on_each_pair's_order": {"agree": 0, "disagree": 0, "too_close_to_tell": 1}, "mean_difference": 0.04, "mean_absolute_difference_as_percent_of_the_mean_size": 3.1, "mean_absolute_difference_in_changes_between_members_as_percent_of_their_mean_size": 40.0}}}, {"quantity": "shift from the substrate's own line, of a surface atom that the species has changed, in eV", "methods_and_checks": ["Plane-wave PAW DFT in VASP 6.6.1, as the difference of total energies with and without a core hole, corrected on a surface for the hole's periodic images. Each functional takes the same structure, which r²SCAN+rVV10 in our DFT code relaxed, mostly from a learned potential's proposal. Each element's binding energies are tied to one measured line, so the functionals' agreement on their size shows little, and it's their changes between members that test them. The runs have a frozen core, and on our test molecules r²SCAN's 2p shifts of Al, Si, P and S were on average 6 to 7% larger than all-electron PySCF's, by up to 0.6 eV, and some metals' were off by as large a share or more. A small shift whose initial- and final-state parts nearly cancel can be off by a larger one. A member with unlike atoms of an element gives the sort that its note names. Unless the quantity names an element, that atom can be of another element from one member to the next, as the one that binds comes first. Outside metals each face has its own zero, its vacuum level, so a change of binding energy between faces includes that of their potentials, and spectra wouldn't show it as it stands. Members can differ in their site and coverage, and their own records have the known errors."], "members": [{"member": "Ir(111), with a quarter layer of O in fcc hollows (2×2)", "note": "4f7/2 of surface Ir bonded to 9 Ir, and to O of the species; the mean of 1 at -0.18 and 1 at 0.15 in r²SCAN", "r²SCAN": -0.02, "RPBE": -0.02, "PBEsol": -0.01}, {"member": "Pt(111), with a quarter layer of O in fcc hollows (2×2)", "note": "4f7/2 of surface Pt bonded to 9 Pt, and to O of the species; the mean of 1 at 0.11 and 1 at 0.53 in r²SCAN", "r²SCAN": 0.32, "RPBE": 0.26, "PBEsol": 0.25}], "agreement": {"margin": 0.1, "all methods": {"on_each_member's_sign": {"agree": 1, "disagree": 0, "too_close_to_tell": 1}, "on_each_pair's_order": {"agree": 1, "disagree": 0}}, "RPBE against r²SCAN": {"on_each_member's_sign": {"agree": 1, "disagree": 0, "too_close_to_tell": 1}, "on_each_pair's_order": {"agree": 1, "disagree": 0}, "mean_difference": -0.03, "mean_absolute_difference_as_percent_of_the_mean_size": 17.6, "mean_absolute_difference_in_changes_between_members_as_percent_of_their_mean_size": 17.6}, "PBEsol against r²SCAN": {"on_each_member's_sign": {"agree": 1, "disagree": 0, "too_close_to_tell": 1}, "on_each_pair's_order": {"agree": 1, "disagree": 0}, "mean_difference": -0.03, "mean_absolute_difference_as_percent_of_the_mean_size": 23.5, "mean_absolute_difference_in_changes_between_members_as_percent_of_their_mean_size": 23.5}}}]}